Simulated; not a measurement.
{"formula": "Mg2FeTa2O8", "space_group": "C2/c", "property": "electronic permittivity and Born charges", "method": {"name": "HSE06 perturbation theory, with the ions held, on the structure from r²SCAN+U (U = 2.5 eV on Fe), in its magnetic order", "program": "dft", "known_error": "In our tests of HSE06 on 15 magnetic insulators, beside four in which it gave no value or didn't finish, the electronic permittivity was typically 6% from the measured one, and no crystal's mean error was much over 10%, except in two compounds of Eu, whose values were 20 and 51% too high."}, "notes": ["The indices and the reflectance, at normal incidence, hold well below the gap and above the vibrations, and the polarisability is by Clausius and Mossotti's relation. A single permittivity is a mean over directions, and the single index and the reflectance follow from the mean electronic permittivity. The principal indices are listed lowest first, and the birefringence is their spread.", "Tensors have x along a and y in the plane of a and b, and a Born tensor is that of the atom at its site's listed position, with a row for each direction of the field. An element's sites are numbered in the structure's order.", "The structure's stability wasn't tested in HSE06.", "The values leave out spin–orbit coupling.", "The remaining notes are on the crystal's structure and ground state.", "In our tests on oxides, the gap in r²SCAN with a U missed measured ones by 0.5 eV on average, and was about as often too wide as too narrow.", "r²SCAN+U can choose the wrong magnetic order, or give one to a crystal that really has none."], "caution": "The crystal's structure or ground state is in some doubt; see the notes after the results.", "values": {"electronic_permittivity": 3.86, "refractive_index": 1.97, "principal_refractive_indices": [1.935, 1.948, 2.011], "birefringence": 0.076, "reflectance_below_the_gap": 0.106, "electronic_polarisability_Å3_per_formula_unit": 17.1, "electronic_permittivity_tensor": [[3.79, 0, -0.11], [0, 3.8, 0], [-0.11, 0, 4.0]], "born_charges_e": [{"site": "Mg", "mean": 2.25, "tensor": [[2.57, -0.04, -0.01], [-0.17, 2.09, 0.14], [-0.07, -0.33, 2.09]]}, {"site": "Fe", "mean": 2.6, "tensor": [[2.69, 0, -0.3], [0, 2.46, 0], [-0.24, 0, 2.64]]}, {"site": "Ta", "mean": 5.51, "tensor": [[4.94, -0.03, -0.28], [-0.28, 5.35, -0.24], [-0.36, 0.1, 6.23]]}, {"site": "O1", "mean": -2.21, "tensor": [[-2.17, -1.06, 0.86], [-1.19, -2.47, 0.65], [0.87, 0.53, -1.99]]}, {"site": "O2", "mean": -2.36, "tensor": [[-1.63, -0.5, -0.45], [-0.39, -2.21, 0.88], [-0.51, 0.91, -3.24]]}, {"site": "O3", "mean": -2.28, "tensor": [[-2.47, 0.24, -0.47], [0.25, -1.85, -0.43], [-0.4, -0.49, -2.53]]}, {"site": "O4", "mean": -2.2, "tensor": [[-2.59, 0.81, 0.5], [0.93, -2.15, -0.44], [0.58, -0.31, -1.87]]}]}, "structure": {"cell": {"a": 19.076, "b": 5.981, "c": 5.134, "beta": 89.41}, "sites": [["Mg", "8f", 0.2284, 0.1411, 0.2539], ["Fe", "4e", 0, 0.1509, 0.25], ["Ta", "8f", 0.1169, 0.3348, 0.7603], ["O", "8f", 0.0599, 0.1277, 0.9188], ["O", "8f", 0.0726, 0.3923, 0.427], ["O", "8f", 0.1874, 0.3967, 0.0471], ["O", "8f", 0.1914, 0.146, 0.6198]], "relaxed_in": "r²SCAN+U (U = 2.5 eV on Fe)", "starting_structure": "a calculated one from the Materials Project"}, "ground_state": {"method": "r²SCAN+U", "program": "dft", "energy_above_hull_meV_per_atom": 12, "magnetic_order": "ferromagnetic", "kind_of_order_is_decided_in_this_method": false}, "notes_on_the_results": {"notes": ["The remaining notes are on the crystal's structure and ground state.", "The lowest calculated mixture of competing phases rests on the fitted energy of Fe, with which that metal's compounds are usually off by 0.1 eV for each of its atoms, and seldom by over 0.3. Alloys and other metal-rich compounds of Fe are left out in r²SCAN+U, and one of them might lower the mixture.", "The magnetic order is undecided, since the lowest states are too close to rank with confidence.", "The gap depends on the order: in r²SCAN+U and on the same k-points, another state, with opposed spins and no net moment, has a gap that is 0.09 eV wider."]}, "run_times": {"this_property": ["HSE06 single point (26 atoms, 18 k-points, spin-polarised): 4.5 min on 16 vCPUs (AMD EPYC).", "HSE06 DFPT permittivity and Born charges with their ground state (26 atoms, 18 k-points, further k-points of its own for the field's response, spin-polarised): 5.6 min on 32 vCPUs (AMD EPYC).", "Together these used 4.2 vCPU-hours."]}}